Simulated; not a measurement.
{"formula": "Ni(NH3)2Cl2", "space_group": "C2/m", "property": "magnetic ground state among collinear orders", "method": {"name": "r²SCAN+U+rVV10 (U = 2.4 eV on Ni)", "program": "dft", "known_error": "On oxides and halides with a U in our tests, it told rightly whether a magnet has a net moment or is an antiferromagnet in 158 of 184, missed measured ordered moments by 0.3 μB on average, and gave an order to 10 of 11 that really have none. Its competing phases and elements may have used any of our builds. Put on one zero, their energies agreed within 0.13 meV per atom in nine of ten, but about one magnetic run in fifty ended in another state."}, "notes": ["The moments are spins alone, and a site's is that within a sphere whose radius is about 0.4 of its atom's shortest bond.", "In our tests on oxides of divalent Mn or Ni, the gap in r²SCAN with a U was mostly too narrow, by up to 1.8 eV."], "caution": "Some of these results are doubtful; see the notes after them.", "structure": {"cell": {"a": 7.917, "b": 7.888, "c": 3.64, "beta": 91.12}, "sites": [["Ni", "2a", 0, 0, 0], ["N", "4i", 0.2575, 0, 0.0069], ["H", "4i", 0.3064, 0, 0.7512], ["H", "8j", 0.1927, 0.3963, 0.863], ["Cl", "4h", 0, 0.2145, 0.5]], "relaxed_in": "r²SCAN+U+rVV10 (U = 2.4 eV on Ni)", "starting_structure": "a calculated one from the Alexandria database"}, "values": {"magnetic_order": "antiferromagnetic", "kind_of_order_is_decided_in_this_method": true, "net_moment_μB_per_formula_unit": 0.0, "site_moments_μB": {"Ni": [1.65, -1.65], "Cl": [0.09, -0.09]}, "list_of_orders": [{"order": "the ground state's order (spins opposed in none of the Ni–Ni pairs at 3.64 Å and all at 5.59 Å)", "energy_meV_per_magnetic_atom": -3.3}, {"order": "spins opposed in none of the Ni–Ni pairs at 3.64 Å and half at 5.59 Å", "energy_meV_per_magnetic_atom": -1.9}, {"order": "parallel spins", "energy_meV_per_magnetic_atom": 0}, {"order": "spins opposed in half of the Ni–Ni pairs at 3.64 Å and half at 5.59 Å", "energy_meV_per_magnetic_atom": 1.0}, {"order": "spins opposed in all of the Ni–Ni pairs at 3.64 Å and none at 5.59 Å", "energy_meV_per_magnetic_atom": 3.4}]}, "ground_state": {"method": "r²SCAN+U+rVV10", "program": "dft", "energy_above_hull_meV_per_atom": 0}, "notes_on_the_results": {"notes": ["By their coarse meshes of k-points, the list's energies can be several meV off.", "The lowest calculated mixture of competing phases rests on the fitted energy of Ni, with which that metal's compounds are usually off by 0.1 eV for each of its atoms, and seldom by over 0.3. Alloys and other metal-rich compounds of Ni are left out in r²SCAN+U+rVV10, and one of them might lower the mixture.", "Spins are parallel out to 3.64 Å, and opposed in all of the Ni–Ni pairs at 5.59 Å and in all at 6.63 Å. The spins form alternating (100) layers, 4.0 Å apart.", "This is the lowest state found from eight collinear starts. The list's distances and energies, per Ni, are from rougher runs with fewer k-points, on the structure relaxed from parallel spins. With the full k-points, and relaxed only where that promised a gain, this state lies 3.3 meV per Ni below parallel spins. Relaxing this order promised next to no gain, so its structure is the one to which the parallel start relaxed. The list leaves out further states, from +5.0 up."]}}